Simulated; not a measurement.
{"formula": "MgTiO3", "space_group": "R-3", "property": "an insulator's band gap by Slater's half-occupation idea, a semilocal stand-in for GW", "method": {"name": "the DFT-1/2 method, starting from the crystal as relaxed in r²SCAN", "program": "VASP 6.6.1; Quantum ESPRESSO 7.5 for the free atoms' tabulated potentials", "run_in": "PBEsol-1/2", "in_general": "Ferreira, Marques and Teles's method (2008) adds to PBEsol the change in an atom's potential on losing half an electron, cut off to give the widest gap. It is self-consistent, without spin–orbit coupling. Against Tran and Blaha's measured gaps (2017), ours average 0.3 eV too wide for 32 semiconductors (at worst 1.0), and too narrow for five wide-gap oxides (0.5), seven wide-gap halides (1.0), and copper(I) oxide and halides (0.9). Quantum ESPRESSO's atomic code gives that change in the potential, and VASP the levels. Our own scripts trim the change, add it to the PAW data, choose the shells and radii, and find the band edges.", "caveats": ["Its base functional and its rule for d shells were kept here partly because the alternatives overshot measured gaps further, and this crystal may have been among those compared."]}, "structure": {"cell": {"a": 5.054, "c": 13.879}, "sites": [["Mg", "6c", 0, 0, 0.1454], ["Ti", "6c", 0, 0, 0.356], ["O", "18f", 0.0177, 0.3717, 0.92]], "relaxed_in": "r²SCAN", "starting_structure": "a measured one from the Crystallography Open Database"}, "values": {"band_gap_in_PBEsol-1/2_in_eV": 5.09, "excess_of_the_least_direct_gap_over_the_band_gap_in_PBEsol-1/2_in_eV": 0.01}, "notes_on_the_results": {"notes": ["Band gap in PBEsol-1/2, by VASP, on the structure that r²SCAN gave: 5.09 eV, indirect, from a point near k = (0.44, −0.41, 0.25) to a point near k = (0.19, 0.34, 0.51). The least direct gap is 5.10 eV, at a point near k = (0, 0.45, 0.29). Here k is in the reciprocal axes of the conventional cell.", "In plain PBEsol, the valence top's projection on the atoms' orbitals is 95% O p. Half an electron was taken from O 2p.", "The radius was scanned on a coarser k-mesh, where plain PBEsol gives a gap of 3.61 eV. With O 2p's potential cut off at 1.24, 1.45 and 1.70 Å, the gap is 4.86, 5.09 and 4.91 eV, so 1.46 Å was taken, at the peak of a curve through those.", "With the correction, the projection is 97% O p at the valence top, and 88% Ti d at the conduction bottom.", "Band gap in r²SCAN itself, by our DFT code in the ground state: 4.06 eV, indirect, from a point near k = (0.43, −0.41, 0.33) to a point near k = (0.17, 0.33, 0.46)."]}, "run_times": {"this_calculation": ["VASP, PBEsol-1/2 ground state and band-edge search, with the coarser runs that choose the correction (10 atoms, 98 k-points): 2.3 min on 16 vCPUs (AMD EPYC)."]}}